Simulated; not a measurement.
{"formula": "BiAsSe3", "space_group": "P2_1/m", "property": "large polarons", "method": {"name": "r²SCAN+rVV10, by Fröhlich's model and Feynman's solution of it, from the band masses, the Born charges and the vibrations at Γ, with the response to a field in r²SCAN", "program": "dft", "known_error": "In our tests on six simple semiconductors and halides, the electrons' coupling lay within 20% of the value that follows from measurements in five (listed by Devreese, arXiv:cond-mat/0004497) and was half of it in CuCl (whose measured phonon we took from memory), and holes, edges of d or f bands and compounds of Pb, Bi or Po weren't tested."}, "notes": ["Spin–orbit coupling is left out. Where an edge is made of the levels of Bi or As or Se, other than s levels, it can change that carrier's mass severalfold, and the other values change with the mass.", "Masses are in electron masses, at the polar phonons' energy from each band edge, and α is the Fröhlich coupling. The model leaves out short-range forces, which can trap a carrier whatever its α.", "Here k is in the reciprocal vectors of the cell that is given.", "The remaining notes are on the crystal's structure and ground state.", "Without spin–orbit coupling, the gap in r²SCAN+rVV10 of a compound of Pb, Bi or Po can be far wider than the real one, as it is in PbTe and Bi₂Te₃.", "With spin–orbit coupling a gap in r²SCAN+rVV10 is usually too narrow, so it needn't be nearer the real one than the gap without."], "caution": "Some of these results are doubtful; see the notes after them.", "values": {"electron_frohlich_coupling": null, "electron_polaron_binding_meV": null, "electron_polaron_mass_m_e": null, "hole_frohlich_coupling": null, "hole_polaron_binding_meV": null, "hole_polaron_mass_m_e": null, "mean_longitudinal_polar_phonon_meV": null}, "structure": {"cell": {"a": 7.271, "b": 4.131, "c": 10.79, "beta": 108.06}, "sites": [["Bi", "2e", 0.2299, 0.25, 0.4986], ["As", "2e", 0.6315, 0.25, 0.14], ["Se", "2e", 0.0034, 0.25, 0.666], ["Se", "2e", 0.3005, 0.25, 0.0021], ["Se", "2e", 0.5091, 0.25, 0.3353]], "relaxed_in": "r²SCAN+rVV10", "starting_structure": "a calculated one from the Alexandria database"}, "ground_state": {"method": "r²SCAN+rVV10", "program": "dft", "energy_above_hull_meV_per_atom": 133, "magnetic_order": "none"}, "notes_on_the_results": {"notes": ["A vibration at Γ is imaginary, at 46i cm⁻¹, so the crystal would distort. That vibration's kinetic energy is 89% Se.", "ε∞ is 13.34. What follows is for the undistorted crystal, and leaves out any vibration that stays imaginary with the long wave's own field. By the others, 1/ε∞ − 1/ε₀, as a mean over directions, is 0.0472. The longitudinal polar modes that screen most lie between 10 and 24 meV. Of all this, only ε∞ counts as a value.", "Electrons, at the zone-boundary point k = (0.5, 0, −0.5): the conductivity mass is 0.25, and α uses ⟨√m⟩² = 0.30. Summed over the polar modes, α is 0.74, and with a mean phonon of 19 meV the length √(ħ/2mω) is 25.9 Å. The polaron is bound by 13.8 meV, and its mass is 0.29. With the band's anisotropy, the coupling is taken to add to the polaron's mass as α = 0.89 would in a round band. By direction and band, the masses run from about 0.11 to 0.65 or more, so one mass stands for them only roughly. Another valley at a point near k = (0, 0.03, 0.5), 0.09 eV further from the gap, is left out. None of these numbers for the electrons counts as a value, since the crystal would distort.", "Holes, at a point near k = (0.48, 0.19, 0.01): the conductivity mass is 0.58, and α uses ⟨√m⟩² = 0.66. Summed over the polar modes, α is 1.09, and with a mean phonon of 18 meV the length √(ħ/2mω) is 17.8 Å. The polaron is bound by 20.2 meV, and its mass is 0.71. With the band's anisotropy, the coupling is taken to add to the polaron's mass as α = 1.21 would in a round band. By direction and band, the masses run from about 0.33 to 2.0 or more, so one mass stands for them only roughly. None of these numbers for the holes counts as a value, since the crystal would distort.", "With so narrow a calculated gap, ε∞ and a light band's mass can be far off, and the polarons' values with them."]}, "run_times": {"this_property": ["r²SCAN+rVV10 finite-difference Γ-point phonons with their ground state (10 atoms, 80 k-points): 2.2 min on 16 vCPUs (Intel Xeon).", "r²SCAN DFPT permittivity and Born charges with their ground state (10 atoms, 80 k-points, further k-points of its own for the field's response): 1.7 min on 16 vCPUs (Intel Xeon).", "r²SCAN+rVV10 single point with band energies, 3 runs (10 atoms, 80 k-points): from 15 s (bands at 23 k-points) to 46 s (bands at 393 k-points) on 16 vCPUs (Intel Xeon), summing to 82 s.", "r²SCAN+rVV10 single point with band energies, 3 runs (10 atoms, 80 k-points): from 31 s (bands at 1 k-point) to 41 s (bands at 16 k-points) on 4 vCPUs (Intel Xeon), summing to 1.9 min.", "Together these used 92 vCPU-minutes."]}}